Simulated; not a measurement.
{"formula": "Cs2Pu2HfSe6", "space_group": "C2/m", "property": "orbital make-up of the electronic states", "method": {"name": "r²SCAN+rVV10, with Löwdin's projections of the states", "program": "our DFT code", "known_error": "In our tests on 61 crystals, our DFT code and VASP agreed within 0.05 eV on a centre and 1 point on a share nine times in ten, but another choice of orbitals often changes a share by 10 to 60% of itself, and typically moves a centre by 0.1 eV, or by 0.3 for an early metal's d and 0.7 for a metal's p."}, "notes": ["Our DFT code projects the states on free atoms' orbitals, made orthogonal by Löwdin's method, and our own script averages over energy, so counts and shares are approximate.", "A shell's centre is the mean energy of the middle 80% of its filled states, over all its element's atoms, and its marks are the means around their 10% and 90% points. Its count includes its share of the bonds, so a formally empty shell has one too.", "Energies are from the valence-band top, and states are counted down to −12 eV, or −17 for Cs 5p, Pu 6d, Hf 5d and Se 4p. A shell may have gaps between its marks, so its centre is a mean and needn't be a level. Weight in a distant band can pull a mark far out, and the centre too.", "In reality the 5f states of Pu are much changed by spin–orbit coupling and by correlation, which are left out, so their figures are only a rough guide.", "The shares of the highest filled and the lowest empty state are means over any states that are degenerate with them. Those within 0.3 eV can differ, since a flatter band nearby can outweigh that state.", "The rest of the states lies in shells that aren't named, such as most elements' outer s, or in no orbital, as between the atoms. Most metals' empty p shells aren't projected on, so their neighbours' counts and shares take in part of that weight.", "The empty d shell of Cs isn't projected on, so the other atoms' shares take in part of that weight.", "The d shell of Pu is wide enough to take in part of the neighbours' states, so its weight in the filled states can be too high.", "These states are calculated without spin–orbit coupling, which would split Cs 5p, Hf 5d and Se 4p.", "The remaining notes are on the crystal's structure and ground state.", "A partly filled 5f shell has several states in r²SCAN, and a calculation can end in one that is up to 0.1 eV per atom above the lowest, with another gap and another ranking of the magnetic orders.", "r²SCAN puts the filled 5f levels of plutonium too high and the empty ones too low, so the real gap may be much wider than r²SCAN's.", "r²SCAN+rVV10 can choose the wrong magnetic order, or give one to a crystal that really has none."], "caution": "The crystal's structure or ground state is in some doubt; see the notes after the results.", "values": {"filled_shells": {"Cs 5p": {"electrons_per_atom": 6.0, "centre_eV": -9.3, "lower_mark_eV": -9.7, "upper_mark_eV": -9.1}, "Pu 6d": {"electrons_per_atom": 2.0, "centre_eV": null, "lower_mark_eV": null, "upper_mark_eV": -2.0}, "Pu 5f": {"electrons_per_atom": 5.3, "centre_eV": -0.85, "lower_mark_eV": -2.1, "upper_mark_eV": -0.3}, "Hf 5d": {"electrons_per_atom": 2.5, "centre_eV": null, "lower_mark_eV": null, "upper_mark_eV": -2.4}, "Se 4p": {"electrons_per_atom": 4.7, "centre_eV": -2.74, "lower_mark_eV": -4.0, "upper_mark_eV": -1.6}}, "shares_within_0.3_eV_of_the_valence_band_top_percent": {"Pu 5f": 91, "Se 4p": 7, "Pu 6d": 1, "the rest": 1}, "shares_within_0.3_eV_of_the_conduction_band_bottom_percent": {"Pu 5f": 88, "Se 4p": 5, "Hf 5d": 3, "Pu 6d": 3, "the rest": 2}, "shares_of_the_highest_filled_state_percent": {"Se 4p": 49, "Pu 5f": 48, "Pu 6d": 2, "the rest": 1}, "shares_of_the_lowest_empty_state_percent": {"Pu 5f": 73, "Hf 5d": 16, "Pu 6d": 4, "Se 4p": 3, "the rest": 3}, "other_spins_edge_below_the_valence_band_top_eV": 1.26, "other_spins_edge_above_the_conduction_band_bottom_eV": 0.6, "top_and_bottom_have_opposite_spins": false}, "structure": {"cell": {"a": 7.23, "b": 12.313, "c": 8.783, "beta": 106.5}, "sites": [["Cs", "4g", 0, 0.172, 0], ["Pu", "4h", 0, 0.333, 0.5], ["Hf", "2c", 0, 0, 0.5], ["Se", "4i", 0.2458, 0, 0.3189], ["Se", "8j", 0.2198, 0.1544, 0.6832]], "relaxed_in": "r²SCAN+rVV10", "starting_structure": "a calculated one from the Alexandria database"}, "ground_state": {"method": "r²SCAN+rVV10", "program": "our DFT code", "energy_above_hull_meV_per_atom": 10, "magnetic_order": "ferromagnetic", "kind_of_order_is_decided_in_this_method": false}, "notes_on_the_results": {"notes": ["Part of Pu 6d lies far down, among the s bands, which pull its lower mark down to −12.9 eV, and can pull its centre too, which comes out at −4.78 eV, so neither is given as a value.", "Part of Hf 5d lies far down, among the s bands, which pull its lower mark down to −10.2 eV, and can pull its centre too, which comes out at −3.73 eV, so neither is given as a value.", "The highest energy at which Cs 5p holds most of the states is −8.99 eV, and the next band begins 4.15 eV above that.", "The remaining notes are on the crystal's structure and ground state.", "The ground state's moments on plutonium are the spins alone, without the orbital moments that spin–orbit coupling brings. The real moments on plutonium, and their order, may be quite different, or they may vanish.", "The magnetic order is undecided, since the lowest states are too close to rank with confidence.", "The gap depends on the order: in r²SCAN+rVV10 and on the same k-points, another state, with opposed spins and no net moment, has a gap that is 0.33 eV wider."]}, "run_times": {"this_property": ["Our DFT code, r²SCAN+rVV10 single point with density of states (11 atoms, 100 k-points, 567-point k-mesh for the density of states, spin-polarised): 70 s on 16 vCPUs (AMD EPYC)."]}}